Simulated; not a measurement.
{"formula": "C13H18BrNO2S", "space_group": "P-1", "property": "orbital make-up of the electronic states", "method": {"name": "r²SCAN+rVV10, with Löwdin's projections of the states", "program": "our DFT code", "known_error": "In our tests on 61 crystals, our DFT code and VASP agreed within 0.05 eV on a centre and 1 point on a share nine times in ten, but another choice of orbitals often changes a share by 10 to 60% of itself, and typically moves a centre by 0.1 eV, or by 0.3 for an early metal's d and 0.7 for a metal's p."}, "notes": ["Our DFT code projects the states on free atoms' orbitals, made orthogonal by Löwdin's method, and our own script averages over energy, so counts and shares are approximate.", "A shell's centre is the mean energy of the middle 80% of its filled states, over all its element's atoms, and its marks are the means around their 10% and 90% points. Its count includes its share of the bonds, so a formally empty shell has one too.", "What a shell has below the lowest energy that is counted, as in the 2s bands of N, O and F, is left out, so its count can be short.", "Energies are from the valence-band top, and states are counted down to −12 eV. A shell may have gaps between its marks, so its centre is a mean and needn't be a level. Weight in a distant band can pull a mark far out, and the centre too.", "The shares of the highest filled and the lowest empty state are means over any states that are degenerate with them. Those within 0.3 eV can differ, since a flatter band nearby can outweigh that state.", "The rest of the states lies in shells that aren't named, such as most elements' outer s, or in no orbital, as between the atoms.", "These states are calculated without spin–orbit coupling, which would split Br 4p.", "The remaining notes are on the crystal's structure and ground state.", "In a crystal of molecules, the gap in r²SCAN+rVV10 was typically 35 to 45% narrower than by G₀W₀ in our tests."], "values": {"filled_shells": {"C 2p": {"electrons_per_atom": 2.9, "centre_eV": -4.1, "lower_mark_eV": -8.4, "upper_mark_eV": -1.0}, "H 1s": {"electrons_per_atom": 0.7, "centre_eV": -4.65, "lower_mark_eV": -9.3, "upper_mark_eV": -1.6}, "O 2p": {"electrons_per_atom": 4.8, "centre_eV": -3.15, "lower_mark_eV": -6.7, "upper_mark_eV": -1.6}, "N 2p": {"electrons_per_atom": 3.9, "centre_eV": -4.39, "lower_mark_eV": -9.4, "upper_mark_eV": -0.4}, "S 3p": {"electrons_per_atom": 1.5, "centre_eV": -6.88, "lower_mark_eV": -9.3, "upper_mark_eV": -3.8}, "Br 4p": {"electrons_per_atom": 5.1, "centre_eV": -1.17, "lower_mark_eV": -4.0, "upper_mark_eV": -0.3}}, "shares_within_0.3_eV_of_the_valence_band_top_percent": {"C 2p": 47, "Br 4p": 24, "N 2p": 18, "H 1s": 6, "O 2p": 3, "the rest": 2}, "shares_within_0.3_eV_of_the_conduction_band_bottom_percent": {"C 2p": 80, "H 1s": 4, "S 3p": 3, "O 2p": 3, "N 2p": 2, "the rest": 8}, "shares_of_the_highest_filled_state_percent": {"C 2p": 61, "N 2p": 20, "Br 4p": 8, "H 1s": 6, "O 2p": 5, "the rest": 1}, "shares_of_the_lowest_empty_state_percent": {"C 2p": 76, "H 1s": 5, "S 3p": 5, "N 2p": 3, "O 2p": 3, "the rest": 8}}, "structure": {"cell": {"a": 6.687, "b": 9.168, "c": 11.466, "alpha": 75.54, "beta": 79.87, "gamma": 87.85}, "sites": [["C", "2i", 0.0177, 0.1275, 0.2109], ["C", "2i", 0.0225, 0.8202, 0.589], ["C", "2i", 0.0658, 0.2264, 0.5074], ["C", "2i", 0.0987, 0.1703, 0.3008], ["C", "2i", 0.0979, 0.4512, 0.857], ["C", "2i", 0.136, 0.3665, 0.7562], ["C", "2i", 0.1892, 0.9049, 0.7692], ["C", "2i", 0.2292, 0.8552, 0.5704], ["C", "2i", 0.2937, 0.5243, 0.8663], ["C", "2i", 0.3131, 0.8976, 0.6595], ["C", "2i", 0.303, 0.249, 0.7754], ["C", "2i", 0.4573, 0.4061, 0.8919], ["C", "2i", 0.4968, 0.3137, 0.7978], ["H", "2i", -0.0188, 0.5362, 0.8375], ["H", "2i", 0.0212, 0.3415, 0.5106], ["H", "2i", 0.0095, 0.154, 0.5978], ["H", "2i", -0.0024, 0.311, 0.7504], ["H", "2i", 0.0381, 0.374, 0.9449], ["H", "2i", 0.116, 0.1197, 0.1267], ["H", "2i", 0.0787, 0.1343, 0.9213], ["H", "2i", 0.1825, 0.4466, 0.6678], ["H", "2i", 0.2313, 0.2224, 0.4898], ["H", "2i", 0.2592, 0.1974, 0.2841], ["H", "2i", 0.2665, 0.586, 0.9375], ["H", "2i", 0.3251, 0.8478, 0.4853], ["H", "2i", 0.3398, 0.202, 0.6953], ["H", "2i", 0.3474, 0.6067, 0.7803], ["H", "2i", 0.4098, 0.3259, 0.9807], ["H", "2i", 0.3939, 0.7754, 0.1799], ["H", "2i", 0.4737, 0.923, 0.6457], ["H", "2i", 0.4002, 0.5432, 0.1033], ["O", "2i", 0.1942, 0.8646, 1.0016], ["O", "2i", 0.5113, 0.9506, 0.852], ["N", "2i", 0.2287, 0.1276, 0.8845], ["S", "2i", 0.2941, 0.9549, 0.8849], ["Br", "2i", 0.3689, 0.5573, 0.3616]], "relaxed_in": "r²SCAN+rVV10", "starting_structure": "a measured one from the Crystallography Open Database"}, "ground_state": {"method": "r²SCAN+rVV10", "program": "our DFT code", "energy_above_hull_meV_per_atom": 175, "magnetic_order": "none"}, "notes_on_the_results": {"notes": ["The remaining notes are on the crystal's structure and ground state.", "Its volume ends 10% smaller than in the measured structure from which it began. The calculation leaves out thermal and zero-point expansion."]}, "run_times": {"this_property": ["Our DFT code, r²SCAN+rVV10 single point with density of states (72 atoms, 36 k-points, 315-point k-mesh for the density of states): 1.8 min on 16 vCPUs (AMD EPYC)."]}}